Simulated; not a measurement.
{"formula": "SmFe3(BO3)4", "space_group": "R32", "property": "band gap", "method": {"name": "HSE06, without phonons or spin–orbit coupling", "program": "our DFT code", "known_error": "In our tests on 44 magnetic insulators of 3d metals, HSE06 missed the measured gap, mostly an edge of absorption, by 0.7 eV on average, and was usually too wide."}, "notes": ["Whether the gap is direct is judged in the zone of the magnetic cell, which is twice as large as the crystal's primitive cell and folds its bands.", "Real 4f levels can lie within the gap, and absorb light below it.", "Excitations within a partly filled d shell can absorb light far below this gap.", "The remaining notes are on the crystal's structure and ground state.", "Sm is calculated as trivalent, with its 4f electrons held in the core, so their moment and levels are left out. Its PAW file is pslibrary's, regenerated with an added f projector that was set by agreement with VASP.", "Sm's empty 4f level may really lie below the conduction band, and narrow the gap.", "r²SCAN+U can choose the wrong magnetic order, or give one to a crystal that really has none."], "caution": "The crystal's structure or ground state is in some doubt; see the notes after the results.", "structure": {"cell": {"a": 9.59, "c": 7.614}, "sites": [["Sm", "3a", 0, 0, 0], ["Fe", "9d", 0.4509, 0, 0], ["B", "3b", 0, 0, 0.5], ["B", "9e", 0.5517, 0, 0.5], ["O", "9e", 0.1437, 0, 0.5], ["O", "9e", 0.4083, 0, 0.5], ["O", "18f", 0.0241, 0.8119, 0.1835]], "relaxed_in": "r²SCAN+U (U = 2.5 eV on Fe)", "starting_structure": "a measured one from the Crystallography Open Database"}, "values": {"band_gap_eV": 3.75, "gap_type": "direct", "least_direct_gap_eV": 3.75, "sizes_of_the_largest_moments_within_atomic_spheres_μB": {"Fe": 4.08}}, "ground_state": {"method": "r²SCAN+U", "program": "our DFT code", "energy_above_hull_meV_per_atom": 16, "band_gap_eV": 2.67, "magnetic_order_without_4f_moments": "antiferromagnetic"}, "notes_on_the_results": {"notes": ["The remaining notes are on the crystal's structure and ground state.", "Learned potentials relaxed some other structures of this formula and put them higher, and DFT didn't calculate them, so one may still be lower."]}, "run_times": {"this_property": ["Our DFT code, HSE06 single point with band energies (40 atoms, 3×3×3 k-mesh, bands at 3 k-points, spin-polarised): 10 min on 16 vCPUs (AMD EPYC)."]}}